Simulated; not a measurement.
{"formula": "CoAu2Sn4", "space_group": "C2/m", "property": "orbital make-up of the electronic states", "method": {"name": "r²SCAN, with Löwdin's projections of the states", "program": "our DFT code", "known_error": "In our tests on 61 crystals, our DFT code and VASP agreed within 0.05 eV on a centre and 1 point on a share nine times in ten, but another choice of orbitals often changes a share by 10 to 60% of itself, and typically moves a centre by 0.1 eV, or by 0.3 for an early metal's d and 0.7 for a metal's p."}, "notes": ["Our DFT code projects the states on free atoms' orbitals, made orthogonal by Löwdin's method, and our own script averages over energy, so counts and shares are approximate.", "A shell's centre is the mean energy of the middle 80% of its filled states, over all its element's atoms, and its marks are the means around their 10% and 90% points. Its count includes its share of the bonds, so a formally empty shell has one too.", "Energies are from the Fermi level, and states are counted down to −12 eV, or −17 for Sn 5s and Sn 5p. A shell may have gaps between its marks, so its centre is a mean and needn't be a level. Weight in a distant band can pull a mark far out, and the centre too.", "Densities of states are of both spins, and are converged to about 5%, except beside narrow peaks and in dips. Those at the Fermi level are averaged over about 0.1 eV, so beside a steep edge they take in its tail.", "The rest of the states lies in shells that aren't named, such as most elements' outer s, or in no orbital, as between the atoms. Most metals' empty p shells aren't projected on, so their neighbours' counts and shares take in part of that weight.", "These states are calculated without spin–orbit coupling, which would split Au 5d and Sn 5p.", "The remaining notes are on the crystal's structure and ground state.", "r²SCAN puts the magnetic metals Cr, Fe and Co too low in energy beside many of their compounds, so one that has been made can seem unstable, most of all where that element is among its competing phases. r²SCAN puts grey tin, the reference for Sn, about 0.1 eV per atom too far below white tin, the metal (against the real difference in Mehl et al., arXiv:2010.07168). So a metal's formation energy can be about 0.1 eV too high for each Sn atom, as our fit to measured intermetallics also finds, with a wide scatter. That changes its energy above the hull only where elemental Sn is a competing phase.", "r²SCAN can give a metal moments that are too large, or that the real one lacks, and can choose the wrong order."], "values": {"filled_shells": {"Co 3d": {"electrons_per_atom": 8.0, "centre_eV": -1.67, "lower_mark_eV": -3.4, "upper_mark_eV": -0.6}, "Au 5d": {"electrons_per_atom": 9.6, "centre_eV": -5.18, "lower_mark_eV": -6.4, "upper_mark_eV": -3.9}, "Sn 5s": {"electrons_per_atom": 1.6, "centre_eV": -7.2, "lower_mark_eV": -9.8, "upper_mark_eV": -2.4}, "Sn 5p": {"electrons_per_atom": 2.6, "centre_eV": -3.26, "lower_mark_eV": -7.4, "upper_mark_eV": -0.6}}, "states_at_the_fermi_level_per_eV_per_atom": 0.41, "mean_states_per_eV_per_atom_in_ranges_from_the_fermi_level": {"−1.5 to 0 eV": 0.7, "−0.3 to 0 eV": 0.4, "0 to 0.3 eV": 0.43, "0 to 1.5 eV": 0.41}, "shares_at_the_fermi_level_percent": {"Sn 5p": 47, "Co 3d": 30, "Sn 5s": 9, "Au 5d": 6, "the rest": 8}, "states_at_the_fermi_level_per_eV_per_atom_of_its_element": {"Co 3d": 0.85, "Au 5d": 0.08, "Sn 5s": 0.068, "Sn 5p": 0.34}}, "structure": {"cell": {"a": 12.861, "b": 4.123, "c": 6.731, "beta": 121.55}, "sites": [["Co", "2a", 0, 0, 0], ["Au", "4i", 0.2542, 0, 0.2574], ["Sn", "4i", 0.1036, 0, 0.448], ["Sn", "4i", 0.3923, 0, 0.0516]], "relaxed_in": "r²SCAN", "starting_structure": "a calculated one from the Alexandria database"}, "ground_state": {"method": "r²SCAN", "program": "our DFT code", "energy_above_hull_meV_per_atom": 27, "magnetic_order": "ferromagnetic"}, "notes_on_the_results": {"notes": ["Within 1.5 eV of the Fermi level the density of states, per eV and atom and averaged over about 0.1 eV, is highest (0.89) at −1.15 eV. It stays above half of that from −2.68 to −0.28 eV, which reaches beyond those 1.5 eV. Within 1.5 eV of the Fermi level it is lowest (0.34) at +0.80 eV."]}, "run_times": {"this_property": ["Our DFT code, r²SCAN single point with density of states, 2 runs (7 atoms, 3,468-point k-mesh for the density of states, spin-polarised): 1.7 min (486 k-points) and 4.2 min (1,960 k-points) on 16 vCPUs (AMD EPYC)."]}}